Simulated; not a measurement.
{"step": "TiF4* + SiI3* → TiF3* + SiFI3*", "face": "C54-TiSi₂(111)", "about": "Part of a network of reactions for the thermal atomic layer deposition of TiSi2 on itself. The slab was cut from the crystal at rev-vdW-DF2's lattice (a = 4.805, b = 8.267, c = 8.541 Å), and is 6.9 Å thick, with its lowest 42% of atoms held and Si outermost. In rev-vdW-DF2 it had the lowest surface energy of 26 endings of 9 low-index faces that aren't polar, each in its smallest cell, at chemical potentials midway between those of the film's equilibria with its two neighbouring solids. In rev-vdW-DF2's tests of this slab with Cl, CO and an adatom, a finer k-mesh than the energies' moved an energy of adsorption by up to 0.01 eV (1.1%), a wider cell (where the site was the same) by 0.006 eV (0.5%), and more held layers by 0.04 eV (3.5%), where the percentages are of those energies' mean size. The film is taken to be this form of the crystal, though it may grow in another, or be amorphous.", "method": "Plane-wave PAW DFT in our DFT code. rev-vdW-DF2 made the structures and vibrations, from starts that learned potentials proposed, and r²SCAN+rVV10, optB88-vdW and RPBE are single points on those structures. optB88-vdW is close kin to rev-vdW-DF2, so their agreement shows little, and RPBE has no dispersion, so it binds large fragments too weakly. A star marks what is adsorbed. Each fragment is alone in its cell on a clean face, where a film that grows is crowded and rough. Energies are electronic, with no zero-point energy unless they say so. The slab is Ti24Si48, with its lowest 30 atoms held, in a cell of 1.36 nm² by 25 Å, with a dipole correction. Its k-mesh is 2×2 shifted for structures and 3×3 for energies, which are extrapolated from a Gaussian smearing of 0.2 eV. Each energy had a search for lower electronic states. rev-vdW-DF2's also tested for a magnet, and the other methods have spin only where it found one. Wavenumbers are with the slab held still, so by the reduced mass the stretch of a bond to one of its atoms is too low, by up to about half where that atom is much the lighter. Reactants and products are each at their lowest found, and apart, from runs that aren't among those timed here. For a metal complex that any cycle doses, a whole silane, H2, O2, O3 and N2O, that is only among the forms in which it lands from the gas. Atoms count as bonded within 1.22 times the sum of their covalent radii plus 0.1 Å, and hollows of different stacking aren't told apart.", "search": "The learned potential PET-MAD began 18 scans and 40 guesses with the bonds half made, and refined the lowest. Another learned potential climbed from 32 copies of the lowest tops. DFT tried 2 of the lowest paths, and a lower one may exist. Moves between sites and conformers are taken to be faster than the step. One calculator jumped between all these structures, which is the likely cause of any warning on its trajectory's energy.", "known_errors": ["Against 15 barriers of small molecules on Ru, Rh, Ir and NiAl, derived from measurements (three are those of functionals that match molecular beams, one of them RPBE), the mean absolute error was 0.41 eV (46% of the mean size) in rev-vdW-DF2, 0.50 (55%) in r²SCAN+rVV10, 0.35 (39%) in optB88-vdW and 0.16 (18%) in RPBE. On average rev-vdW-DF2 put the 7 from the gas 0.56 eV (77%) too low, the 5 splittings on the surface 0.29 eV (31%) too low and the 3 recombinations 0.28 eV (22%) too high. In rev-vdW-DF2, 29 differences between them of over 0.2 eV (0.87 on average) were 58% off, and 86% had the right sign. So rev-vdW-DF2 missed our pass mark (0.2 eV and 25%, with differences under 50% off and 85% right in sign). RPBE met it. Trends between faces are barely tested. No measured case had a halogen, a precursor or a large ligand, or was on Mo or a silicide.", "In all 26 whole reactions that were checked against tabulated enthalpies (of metal halides, carbonyls and RuO₄), all four methods put the way from the gaseous precursor to the film too far uphill, by a mean 1.6 to 1.9 eV a molecule (47% to 57% of the mean size). Their spread doesn't show this error, and how it's shared among the steps is unknown.", "A random 162 steps were searched again on PET-MAD alone, about three times as hard and from another seed. In rev-vdW-DF2 its top was over 0.1 eV lower (about 14% of a typical barrier) in 24, and that much higher in 11. Only 10 of the lower ones were converged saddles that lead to the products, and those were at most 0.5 eV lower.", "As a test of the program alone, VASP made r²SCAN+rVV10 single points on the same structures for 1099 steps of smaller fragments without spin. Its barriers differed from our DFT code's by a mean 0.004 eV (0.6% of their mean size), and by at most 0.03."], "outcome": "The top is a saddle that was converged on DFT's forces, with a negative curvature along its mode. DFT relaxations from its two sides gave the structures before and after it. Those could stop at 0.05 eV/Å, so either may be a shelf and no true minimum. It's the highest point of a path of several stages, not all of which DFT followed.", "top_above_the_reactants_eV": {"rev-vdW-DF2": 0.88, "r²SCAN+rVV10": 0.82, "optB88-vdW": 0.77, "RPBE": 1.56, "range": "0.79 eV, 78% of their mean size (0.11 eV without RPBE)"}, "reaction_energy_eV": {"rev-vdW-DF2": 0.55, "r²SCAN+rVV10": 0.4, "optB88-vdW": 0.5, "RPBE": 0.74, "range": "0.34 eV, 62% of their mean size (0.15 eV without RPBE)", "signs": "agree"}, "rates": {"about": "By transition-state theory, at kT/h over the highest in free energy of the top and the two sides, with no tunnelling, diffusion or count of equivalent paths. Where two fragments meet, a constant is per site, and is to be multiplied by both coverages. The adsorbate's atoms vibrate harmonically on a rigid slab, with imaginary modes and those under 50 cm⁻¹ raised to that, which understates the entropy of what is loosely bound.", "°C": [200, 300, 400], "forward": {"rev-vdW-DF2_zero_point_change_to_the_top_eV": -0.02, "rev-vdW-DF2_prefactor_over_the_top_at_300_°C_per_s": "3.4e+11", "log10_rate_constant_per_s": {"rev-vdW-DF2": [2.4, 4.0, 5.1], "r²SCAN+rVV10": [3.0, 4.5, 5.5], "optB88-vdW": [3.5, 4.9, 5.9], "RPBE": [-4.9, -2.0, 0.0], "range": [8.4, 6.9, 5.9], "range_without_RPBE": [1.1, 0.9, 0.8]}}, "backward": {"rev-vdW-DF2_zero_point_change_to_the_top_eV": -0.04, "rev-vdW-DF2_prefactor_over_the_top_at_300_°C_per_s": "1.9e+12", "log10_rate_constant_per_s": {"rev-vdW-DF2": [9.1, 9.7, 10.1], "r²SCAN+rVV10": [8.0, 8.8, 9.4], "optB88-vdW": [9.7, 10.2, 10.5], "RPBE": [3.9, 5.4, 6.5], "range": [5.8, 4.8, 4.0], "range_without_RPBE": [1.7, 1.4, 1.1]}}}, "in_rev-vdW-DF2": {"apart": {"TiF4*": "no bond to the slab", "SiI3*": "I to 1 Si; Si to 1 Si and 1 Ti", "TiF3*": "Ti to 2 Si and 1 Ti", "SiFI3*": "I to 1 Ti"}, "along_the_path": {"before": {"eV_against_the_top_on_the_structures_mesh": -0.3, "parting_Ti1–F3_Å": 1.93, "forming_F3–Si7_Å": 3.21, "bonded": "Ti to 1 Si; F to 1 Ti; Si to 1 Si"}, "top": {"eV_against_the_top_on_the_structures_mesh": 0.0, "parting_Ti1–F3_Å": 2.1, "forming_F3–Si7_Å": 2.03, "bonded": "Ti to 1 Si and 1 Ti; F to 1 Ti; Si to 1 Si; I to 1 Si and 1 Ti"}, "after": {"eV_against_the_top_on_the_structures_mesh": -0.26, "parting_Ti1–F3_Å": 3.31, "forming_F3–Si7_Å": 1.63, "bonded": "Ti to 2 Si; Si to 1 Si; I to 1 Si and 1 Ti"}}, "at_the_top": {"bonds_to_the_slab_Å": {"Ti1–Si(s)": [2.76], "Ti1–Ti(s)": [3.4], "F3–Ti(s)": [2.35], "Si7–Si(s)": [2.41], "I9–Si(s)": [2.98], "I9–Ti(s)": [3.03]}, "own_bonds_Å": {"Ti1–F2": 1.79, "Ti1–F3": 2.1, "Ti1–F4": 1.77, "Ti1–F5": 1.78, "F3–Si7": 2.03, "I6–Si7": 2.49, "Si7–I8": 2.5, "Si7–I9": 2.93}, "bader_charge_e": -0.65, "bader_charges_e": {"Ti1": 2.12, "F2": -0.64, "F3": -0.84, "F4": -0.6, "F5": -0.62, "I6": -0.37, "Si7": 1.04, "I8": -0.37, "I9": -0.35}, "work_function_eV": {"clean": 4.68, "with_it": 5.17}, "d_band_centre_of_the_bonded_atoms_when_clean_eV": 1.13, "largest_move_of_a_slab_atom_Å": 0.24, "wavenumbers_cm-1": "148i 17 19 30 35 45 48 55 69 73 76 84 87 105 111 124 173 207 220 243 260 313 359 372 650 661 730", "structure_Å": "Ti1 0.00 0.00 2.00; F2 0.94 -1.52 2.13; F3 -1.11 1.70 1.49; F4 1.01 1.07 2.99; F5 -1.52 -0.62 2.70; I6 -0.60 4.18 3.57; Si7 -2.28 3.30 1.96; I8 -4.00 1.84 3.05; I9 -4.00 5.66 2.10; Ti(s) -1.12 1.47 -0.85; Si(s) 0.84 -0.03 -0.62; Si(s) -2.31 3.77 -0.40; Ti(s) -4.24 5.33 -0.90; Si(s) -2.98 7.51 -0.01"}}, "notes": ["TiF4* is taken as it lands from the gas, with no full bond from its Ti to the slab. A form with one may be much lower, and may be the one in which it lands on another face.", "SiFI3* is taken as it lands from the gas, with no full bond from its Si to the slab. A form with one may be much lower, and may be the one in which it lands on another face.", "Past the top further bonds part, to give TiF3* + SiFI2* + I*, so the path doesn't end at the equation's products, and any backward rate follows only from detailed balance."], "run_times": ["a search for a fragment's poses with the learned potential PET-MAD (77 atoms): 399 s on 16 vCPUs (AMD EPYC).", "a search for a step's saddles with the learned potential PET-MAD (81 atoms): 2,245 s on 16 vCPUs (Intel Xeon).", "rev-vdW-DF2 search for a saddle and its ends in our DFT code, with the learned potential PET-MAD choosing the steps (81 atoms): 8,312 s on 16 vCPUs (Intel Xeon).", "rev-vdW-DF2 relaxation of a slab in our DFT code (72 atoms): 25 s on 16 vCPUs (AMD EPYC).", "rev-vdW-DF2 single point on a slab in our DFT code, with a search for lower electronic states, 3 runs (72 to 81 atoms): 14 to 315 s each on 16 vCPUs (AMD EPYC, Intel Xeon).", "r²SCAN+rVV10 single point on a slab in our DFT code, with a search for lower electronic states, 2 runs (72 to 81 atoms): 85 to 125 s each on 16 vCPUs (AMD EPYC).", "optB88-vdW single point on a slab in our DFT code, with a search for lower electronic states, 2 runs (72 to 81 atoms): 27 to 47 s each on 16 vCPUs (AMD EPYC).", "RPBE single point on a slab in our DFT code, with a search for lower electronic states, 2 runs (72 to 81 atoms): 19 to 108 s each on 16 vCPUs (AMD EPYC, Intel Xeon).", "searches for saddles and their ends with a learned potential, and not DFT (81 atoms): 23 s on one shared H100.", "rev-vdW-DF2 force constants of an adsorbate by finite differences in our DFT code, 2 runs (81 atoms): 377 to 613 s each on 16 vCPUs (AMD EPYC, Intel Xeon)."]}